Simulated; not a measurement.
{"formula": "C10H12Se4", "space_group": "P2_1/c", "property": "Bader charges", "method": {"name": "r²SCAN+rVV10, with Bader's analysis of the density", "program": "our DFT code", "known_error": "In our tests on over 100 crystals, our DFT code's and VASP's mean charges of an element differed by 0.01 e in the median, and by about 0.3 e at most, in perchlorates, where our DFT code's match a calculation with all the electrons."}, "notes": ["Sites are numbered by element in the order of the structure's list, and are given only where an element's atoms differ by 0.05 e or more.", "A Bader charge is not an oxidation state: in a salt it's usually smaller, and in an alloy it also counts how the atoms share the space.", "Our own script averages the atoms' charges, and gives any maximum of the density on a bond between two like atoms of a non-metal or metalloid to those atoms.", "The remaining notes are on the crystal's structure and ground state.", "In a crystal of molecules, the gap in r²SCAN+rVV10 was typically 35 to 45% narrower than by G₀W₀ in our tests."], "structure": {"cell": {"a": 4.466, "b": 13.394, "c": 10.242, "beta": 94.68}, "sites": [["C", "4e", 0.0108, 0.0415, 0.2609], ["C", "4e", 0.0368, 0.1792, 0.423], ["C", "4e", 0.2188, 0.1032, 0.3535], ["C", "4e", 0.4012, 0.6286, 0.7729], ["C", "4e", 0.464, 0.1844, 0.6481], ["H", "4e", 0.1174, 0.6455, 0.0124], ["H", "4e", 0.0887, 0.7286, 0.1464], ["H", "4e", 0.1405, 0.4936, 0.1888], ["H", "4e", 0.1208, 0.5884, 0.3097], ["H", "4e", 0.3427, 0.0545, 0.4249], ["H", "4e", 0.384, 0.1418, 0.2988], ["Se", "4e", 0.2338, 0.546, 0.6473], ["Se", "4e", 0.291, 0.2268, 0.0313]], "relaxed_in": "r²SCAN+rVV10", "starting_structure": "a measured one from the Crystallography Open Database"}, "values": {"mean_charges_e": {"C": -0.23, "H": 0.05, "Se": 0.42}, "charges_of_unlike_sites_e": {"C1": -0.18, "C2": -0.18, "C3": 0.05, "C4": -0.42, "C5": -0.4, "H1": 0.07, "H2": 0.07, "H3": 0.07, "H4": 0.05, "H5": 0.01, "H6": 0.02}, "mean_basin_volumes_Å3": {"C": 11.2, "H": 6.4, "Se": 28.4}}, "ground_state": {"method": "r²SCAN+rVV10", "program": "our DFT code", "energy_above_hull_meV_per_atom": 331, "magnetic_order": "none"}, "run_times": {"this_property": ["Our DFT code, r²SCAN+rVV10 single point with Bader charges (52 atoms, 72 k-points): 93 s on 16 vCPUs (AMD EPYC)."]}}